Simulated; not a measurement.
{"formula": "LaS", "space_group": "Fm-3m", "property": "a first look at the phonon spectrum and its stability", "method": {"name": "harmonic phonons in a learned potential, starting from the crystal as relaxed in r²SCAN+rVV10", "program": "the learned potential PET-OMat", "settings": {"potential": "PET-OMat"}, "run_in": "PET-OMat", "by_quantity": ["standard entropy: PET-OMat, harmonic, on a structure that the potential relaxed and DFT didn't, at 298 K", "heat capacity: PET-OMat, harmonic, at constant volume, on a structure that the potential relaxed and DFT didn't, at 298 K", "highest phonon at Γ without LO–TO splitting: PET-OMat, harmonic, on a structure that the potential relaxed and DFT didn't"], "in_general": "The potential, and not DFT, relaxes the crystal. Force constants come from moving each atom in a supercell. A potential has no electric fields or spins, so the LO–TO splitting is missing. In PET-MAD, 14 of 217 non-magnetic crystals known at room temperature have imaginary modes, and nine in ten of the stable ones' entropies lie within 8% of measured ones (CRC Handbook; Robie and Hemingway, 1995). The potential gives the forces, and no DFT is run. Our own scripts relax the crystal, and find the force constants and frequencies at the calculated wavevectors. phonopy interpolates, and the scripts sum over its modes."}, "notes": ["Dispersion: every mode's frequency in cm⁻¹ along three lines from Γ, in the reciprocal axes of the conventional cell, up to the wave that doubles the primitive cell. A point with * is interpolated."], "structure": {"cell": {"a": 5.866}, "sites": [["La", "4a", 0, 0, 0], ["S", "4b", 0.5, 0.5, 0.5]], "relaxed_in": "r²SCAN+rVV10", "starting_structure": "a measured one from the Crystallography Open Database"}, "values": {"has_no_imaginary_phonon_by_a_learned_potential": true, "lowest_optical_phonon_at_Γ_(negative_if_imaginary)_by_a_learned_potential_in_cm⁻¹": 251, "highest_phonon_at_Γ_without_the_LO_shift_by_a_learned_potential_in_cm⁻¹": 251, "lowest_phonon_among_the_waves_that_double_the_cell_(negative_if_imaginary)_by_a_learned_potential_in_cm⁻¹": 81, "most_imaginary_phonon_(negative_or_0_if_there_is_none)_by_a_learned_potential_in_cm⁻¹": 0, "top_of_the_phonon_spectrum_by_a_learned_potential_in_cm⁻¹": 254, "mean_phonon_frequency_by_a_learned_potential_in_cm⁻¹": 163, "ratio_of_the_lowest_phonon_gap's_upper_edge_to_its_lower_(1_if_there_is_no_gap)_by_a_learned_potential": 2.24, "zero-point_energy_by_a_learned_potential_in_meV_per_atom": 30.4, "vibrational_entropy_at_298_K_by_a_learned_potential_in_J/(K·mol_of_atoms)": 35.1, "harmonic_heat_capacity_at_298_K_by_a_learned_potential_in_J/(K·mol_of_atoms)": 23.5}, "notes_on_the_results": {"notes": ["Harmonic phonons in the learned potential PET-OMat, which learned PBE, from moving each atom in a supercell at least 20 Å across. The potential itself relaxed the crystal, to 25.42 Å³ per atom, and every value here is for that structure, which DFT didn't relax.", "Stability: no mode is imaginary at the wavevectors that were calculated, and the interpolation finds none between them, though it can miss a weak instability to a uniform strain.", "At Γ the optical modes are at 251 (×3) cm⁻¹. The whole spectrum's top is 254 cm⁻¹.", "On the zone's boundary, where a wave doubles the cell, the lowest mode at each point is 81 cm⁻¹ at X and 93 cm⁻¹ at L. The softest has 87% of its kinetic energy on La and 13% on S, and moves the atoms mostly across the wavevector. La moves furthest.", "Branches, with each element's share of their kinetic energy: 3 from 0 to 103 cm⁻¹ (93% La); 3 from 232 to 254 cm⁻¹ (93% S). The gap between them is 129 cm⁻¹ wide, and the frequency of its upper edge is 2.24 times that of its lower edge.", "The mean frequency is 163 cm⁻¹. By element it is 98 for La and 229 for S. At 298 K the root-mean-square displacement along one axis is 0.091 Å for La and 0.091 Å for S.", "The zero-point energy is 30.4 meV per atom, and the vibrational free energy, with it, is −27 meV per atom at 298 K, −166 at 600 K and −409 at 1000 K. At 298 K the entropy is 35.1 and the heat capacity at constant volume 23.5 J/(K·mol of atoms), which is 94% of 3R. These leave out anharmonicity, thermal expansion and any part of the electrons or spins.", "Along (ζ, 0, 0), ζ = 0: 0 (×3), 251 (×3); ζ = 1/4*: 24 (×2), 70, 247 (×2), 254; ζ = 1/2: 53 (×2), 96, 239 (×2), 248; ζ = 3/4*: 74 (×2), 85, 236 (×2), 242; ζ = 1: 81 (×2), 86, 235 (×2), 235.", "Along (ζ, ζ, 0), ζ = 0: as above; ζ = 1/4: 35, 67, 82, 243, 249, 250; ζ = 1/2: 72, 98, 99, 233, 240, 246; ζ = 3/4: 87, 94, 94, 233, 238, 241; ζ = 1: 81 (×2), 86, 235 (×2), 235.", "Along (ζ, ζ, ζ), ζ = 0: as above; ζ = 1/8*: 38 (×2), 50, 250 (×2), 251; ζ = 1/4*: 72 (×2), 92, 246 (×2), 247; ζ = 3/8*: 95 (×2), 101, 239 (×2), 247; ζ = 1/2: 93, 103 (×2), 237 (×2), 251."]}, "run_times": {"this_calculation": ["The learned potential PET-OMat, relaxation, and finite-displacement phonons in a supercell (256 atoms, 12 displacements): 17 s on 4 vCPUs (AMD EPYC).", "phonopy, phonon spectrum and thermal properties from given force constants (2 atoms): 2 s on 4 vCPUs (Intel Xeon).", "phonopy, phonon dispersion from given force constants (2 atoms): 1 s on 4 vCPUs (Intel Xeon).", "Together these used 80 vCPU-seconds."]}}